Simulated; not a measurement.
{"material": "amorphous Sb₂₂Ge₈S₇₀", "family": "selector and phase-change alloys", "design": {"base": "S", "second": "Sb", "second_percent": 22, "third": "Ge", "third_percent": 8, "fourth": null, "fourth_percent": 0}, "nominal_atomic_percent": {"Ge": 8.0, "S": 70.0, "Sb": 22.0}, "method": "One cell of this glass, which learned potentials quenched from the melt and DFT then relaxed. One cell's values scatter about the glass's. The melts were cooled under a load, which was chosen to bring six trial glasses near their measured densities. So fast a quench leaves more disorder than a real glass has, and the composition may really crystallise or unmix. VASP then calculated the cells in r²SCAN+rVV10 at one k-point, without spin. A cell counts as relaxed if no force is over 0.15 eV/Å. A learned potential proposes how the ions follow a strain or a field, and directions in which it slides are pinned. That can leave one cell's modulus a fifth too high. The moduli are Voigt's averages, an upper bound. Neighbours are counted within 0.4 Å of the sum of their covalent radii but not across four-membered rings, and their means are over the atoms. The mean bond length averages each kind of bond's median. The formation energy is from the elements' crystals and molecules, whose runs had their own cutoff and k-meshes, with no correction. The electrons' responses are plain r²SCAN's. The spectrum is of independent electrons on a finer mesh, with the empty bands raised by HSE06's shift. Tauc's line is fitted where α is 100,000 to 400,000 per cm. The index is at 1550 nm, from that spectrum alone. The index leaves out the defects' absorption, below the Tauc gap or under 0.25 eV in r²SCAN. A nearly gapless cell's index can be a fifth from the others'.", "check_against_measurements": {"summary": "Against measurements on chalcogenide films and glasses, this method's mean error, and its root-mean-square error in a change, were: density 3% low and 4% (32 cases, and 1 with no value); Young's modulus 14% low and 20% (32 cases); index 7% high and 11% (18 cases); dielectric constant κ 4% high and 24% (8 cases, and 2 with no value); Tauc gap 22% low and 29% (27 cases). Over amorphous materials of all sorts, they were 1% high and 2% for 50 bond lengths, and 1% high and 13% for 53 coordination numbers. Between like materials the Tauc gap did no better than predicting no change. There were too few cases to judge dielectric constant κ. No formation energy or thermal conductivity was compared.", "properties": {"density": {"bar": "met", "least_change_taken_as_resolved": "10%"}, "Young's modulus": {"bar": "missed, with an error in a change of 20%, against a bar of 13% and 44% for predicting no change", "least_change_taken_as_resolved": "22%"}, "refractive index": {"bar": "missed, with an error in a change of 11%, against a bar of 3.5% and 22% for predicting no change", "least_change_taken_as_resolved": "13%"}, "mean bond length": {"bar": "missed, with an error in a change of 2.7% among films, against a bar of 2% and 22% for predicting no change", "least_change_taken_as_resolved": "4%"}, "mean coordination number": {"bar": "missed, with an error in a change of 13% (15% among films), against a bar of 10% and 69% for predicting no change", "least_change_taken_as_resolved": "17%"}}, "failed": {"Tauc gap, between like materials": "an error in a change of 29%, against a bar of 9% and 24% for predicting no change"}}, "atoms_in_the_cell": {"Ge": 8, "S": 70, "Sb": 22}, "density_g_per_cm3": 3.337, "youngs_modulus_gpa": 12.513, "mean_coordination": 2.42, "mean_bond_length_angstrom": 2.357, "formation_energy_ev_per_atom": -0.157, "bulk_modulus_gpa": 11.884, "shear_modulus_gpa": 4.724, "failures": [], "structure_from_the_learned_potential": {"cubic_cell_side_angstrom": 13.836, "positions_angstrom": {"Ge": [[8.812, 5.654, 3.234], [12.453, 1.808, 3.925], [4.196, 9.016, 0.495], [5.109, 9.757, 7.674], [8.815, 4.89, 9.708], [2.883, 5.9, 5.447], [2.504, 4.387, 10.567], [2.015, 6.825, 2.451]], "S": [[11.001, 1.061, 5.414], [9.639, 5.019, 5.181], [6.792, 4.614, 9.013], [1.245, 4.407, 12.405], [2.787, 7.787, 4.299], [13.174, 11.472, 12.849], [1.796, 10.242, 7.068], [4.246, 1.307, 6.934], [11.485, 8.685, 13.222], [1.052, 4.362, 8.889], [12.158, 5.325, 13.596], [3.84, 6.269, 10.531], [5.516, 8.912, 5.694], [2.818, 7.589, 11.732], [0.4, 2.1, 5.23], [1.384, 0.104, 13.166], [8.265, 7.584, 11.239], [7.623, 1.353, 8.341], [9.138, 4.131, 11.811], [5.747, 9.064, 12.649], [2.999, 9.131, 8.281], [1.841, 4.582, 2.703], [6.482, 6.231, 13.562], [9.499, 1.774, 9.092], [12.728, 0.364, 2.227], [9.528, 7.019, 9.74], [11.922, 3.557, 2.679], [13.233, 10.83, 0.838], [10.576, 6.778, 2.42], [12.719, 6.836, 10.46], [9.18, 10.142, 1.624], [10.461, 12.899, 13.269], [13.415, 12.597, 6.679], [5.046, 12.646, 4.434], [7.092, 12.499, 13.62], [1.913, 11.431, 3.289], [11.338, 9.747, 7.996], [2.205, 13.272, 9.25], [8.387, 3.993, 1.813], [3.625, 6.85, 0.897], [3.408, 4.275, 3.992], [6.204, 8.318, 8.948], [6.933, 6.756, 3.366], [3.902, 2.766, 10.181], [2.435, 0.765, 2.736], [7.457, 1.608, 5.073], [10.184, 3.613, 8.436], [4.917, 9.817, 2.423], [10.315, 8.469, 6.738], [11.971, 9.951, 11.75], [8.558, 11.281, 8.858], [6.671, 1.529, 11.83], [9.218, 13.572, 2.735], [6.194, 1.183, 1.663], [4.213, 3.41, 13.651], [13.703, 6.954, 6.719], [0.008, 7.598, 2.029], [1.515, 13.329, 4.02], [2.446, 10.155, 13.626], [10.391, 11.545, 7.901], [12.532, 13.319, 10.253], [11.778, 10.718, 4.065], [12.371, 1.918, 12.81], [7.847, 0.313, 6.596], [5.099, 10.562, 11.41], [8.466, 12.586, 10.408], [5.307, 11.912, 7.978], [8.287, 11.133, 5.089], [4.176, 5.667, 7.183], [0.751, 5.307, 5.909]], "Sb": [[11.824, 5.565, 4.152], [4.848, 1.055, 13.438], [2.706, 10.001, 11.056], [0.278, 11.79, 8.903], [8.896, 11.222, 12.476], [8.925, 6.159, 13.207], [0.243, 1.082, 11.171], [5.742, 3.836, 11.536], [7.538, 11.679, 2.826], [6.383, 6.903, 6.929], [11.02, 11.81, 1.899], [12.771, 4.404, 11.389], [4.993, 1.3, 4.612], [4.01, 12.181, 2.192], [9.81, 9.345, 4.417], [12.849, 1.11, 7.058], [0.347, 1.816, 0.755], [8.414, 0.646, 0.454], [13.582, 7.295, 13.327], [3.215, 12.85, 6.932], [6.029, 4.919, 1.756], [0.828, 6.821, 9.03]]}}, "structure_relaxed_by_dft": {"cubic_cell_side_angstrom": 13.991, "positions_angstrom": {"Ge": [[8.998, 5.651, 3.294], [12.398, 1.644, 3.875], [4.21, 9.15, 0.528], [5.155, 9.836, 7.686], [8.885, 4.952, 9.854], [2.9, 5.998, 5.517], [2.584, 4.502, 10.748], [2.024, 6.917, 2.491]], "S": [[10.916, 0.94, 5.36], [9.962, 4.963, 5.174], [6.82, 4.687, 9.229], [1.291, 4.471, 12.57], [2.734, 7.895, 4.368], [13.389, 11.523, 13.08], [2.179, 10.564, 6.571], [4.243, 1.273, 6.795], [11.628, 8.764, 13.309], [1.152, 4.418, 9.041], [12.291, 5.369, 13.672], [3.851, 6.424, 10.704], [5.62, 8.948, 5.739], [2.784, 7.709, 11.912], [0.051, 2.214, 5.268], [1.412, 0.1, 13.404], [8.363, 7.69, 11.351], [7.717, 1.388, 8.417], [9.173, 4.21, 11.982], [5.723, 9.236, 12.795], [2.932, 9.562, 8.159], [1.878, 4.671, 2.74], [6.581, 6.427, 13.79], [9.579, 1.809, 9.185], [12.998, 0.092, 2.33], [9.644, 7.072, 9.885], [11.828, 3.269, 2.478], [13.295, 10.897, 0.919], [10.773, 6.706, 2.378], [13.003, 6.909, 10.594], [9.318, 10.182, 1.626], [10.647, 12.936, 13.413], [13.308, 12.802, 6.684], [5.147, 12.792, 4.468], [7.221, 12.527, 13.782], [1.885, 11.698, 3.484], [11.363, 10.081, 8.199], [2.169, 13.542, 8.921], [8.33, 4.001, 1.938], [3.677, 6.989, 0.966], [3.439, 4.37, 4.048], [6.19, 8.476, 9.073], [7.203, 6.89, 3.517], [4.013, 2.883, 10.442], [2.539, 0.863, 3.239], [7.652, 1.459, 5.116], [10.248, 3.676, 8.559], [4.876, 10.024, 2.467], [10.591, 8.713, 6.872], [12.221, 10.045, 11.904], [8.524, 11.563, 9.0], [6.778, 1.584, 12.005], [9.409, 13.611, 2.666], [6.286, 0.98, 1.673], [4.433, 3.48, 13.983], [13.769, 6.897, 6.783], [13.979, 7.646, 2.056], [1.63, 13.516, 4.406], [2.376, 10.218, 13.869], [10.302, 11.807, 7.987], [12.895, 13.228, 10.447], [11.907, 11.096, 4.041], [12.523, 1.851, 12.912], [7.914, 0.242, 6.735], [5.005, 10.766, 11.639], [8.543, 12.783, 10.623], [5.404, 12.031, 7.904], [8.406, 11.119, 5.103], [4.205, 5.805, 7.271], [0.805, 5.314, 6.01]], "Sb": [[12.081, 5.327, 3.928], [4.917, 1.131, 13.575], [2.623, 10.168, 11.371], [0.282, 11.977, 8.771], [9.028, 11.301, 12.571], [9.012, 6.286, 13.334], [0.318, 1.024, 11.376], [5.906, 3.949, 11.77], [7.687, 11.691, 2.851], [6.437, 6.995, 7.077], [11.104, 11.907, 1.82], [13.012, 4.527, 11.465], [5.2, 1.341, 4.549], [4.0, 12.389, 2.294], [10.124, 9.463, 4.503], [12.682, 1.136, 7.069], [0.172, 1.757, 0.783], [8.469, 0.567, 0.404], [13.726, 7.347, 13.512], [3.375, 12.942, 6.808], [6.105, 5.169, 1.873], [0.9, 6.875, 9.033]]}}, "run_times": ["melt and quench on a learned NEP in LAMMPS, and an anneal on PET-MAD-S 1.6, 6 runs (100 atoms): 750 to 1,045 s each on 4 vCPUs (AMD EPYC, Intel Xeon).", "r²SCAN+rVV10 relaxation in VASP, 6 runs (100 atoms): 785 to 1,407 s each on 16 vCPUs (AMD EPYC, Intel Xeon).", "r²SCAN response to a field in VASP, 3 runs (100 atoms): 1,414 to 2,064 s each on 16 vCPUs (Intel Xeon).", "r²SCAN+rVV10 force constants in VASP, 2 runs (100 atoms): 395 to 611 s each on 16 vCPUs (Intel Xeon).", "r²SCAN+rVV10 elastic constants in VASP, 6 runs (100 atoms): 856 to 1,220 s each on 16 vCPUs (AMD EPYC, Intel Xeon).", "HSE06 levels in VASP, 4 runs (100 atoms): 134 to 1,249 s each on 16 vCPUs (AMD EPYC, Intel Xeon).", "r²SCAN optical spectrum in VASP, 4 runs (100 atoms): 411 to 889 s each on 16 vCPUs (AMD EPYC, Intel Xeon).", "r²SCAN+rVV10 force constants in VASP, with no result: 414 s on 16 vCPUs (AMD EPYC).", "r²SCAN response to a field in VASP, with no result: 71 s on 16 vCPUs (Intel Xeon)."]}